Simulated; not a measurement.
{"formula": "NaCaAlF6", "space_group": "P321", "property": "elastic stiffness", "method": {"name": "r²SCAN, from the stresses under strains of about 1% with the atoms relaxed, at 0 K", "program": "dft", "known_error": "In our tests of r²SCAN on semiconductors and insulators without moments, the bulk modulus was typically 6% from the measured one (167 crystals), and the shear modulus 4%, mostly too high (57)."}, "notes": ["The constants are the independent ones, in Voigt's notation, with x along a and y in the plane of a and b.", "The first three moduli are a polycrystal's, as Hill's means of Reuss's and Voigt's bounds, and they give the sound speeds and the Debye temperature. The hydrostatic bulk modulus is a single crystal's, in the limit of zero pressure. The minimum conductivity is Cahill's estimate of what vibrations alone would carry in the same solid fully disordered, at high temperature, and isn't the crystal's.", "An elastically stable crystal can still have unstable vibrations.", "The remaining notes are on the crystal's structure and ground state.", "The gap of a halide in r²SCAN is typically 25 to 35% too narrow, by our tests."], "values": {"bulk_modulus_GPa": 65.4, "shear_modulus_GPa": 26.1, "young_modulus_GPa": 69.2, "poisson_ratio": 0.32, "elastically_stable": true, "elastic_constants_GPa": {"C11": 96.8, "C12": 44.3, "C13": 54.5, "C33": 88.6, "C44": 33.4, "C14": 4.7}, "density_g_per_cm3": 2.92, "hydrostatic_bulk_modulus_GPa": 65.4, "bulk_modulus_bounds_GPa": [65.4, 65.4], "shear_modulus_bounds_GPa": [25.0, 27.2], "universal_anisotropy_index": 0.43, "bulk_over_shear_modulus": 2.5, "young_moduli_along_x_y_z_GPa": [60.5, 60.5, 46.5], "linear_compressibilities_along_x_y_z_per_TPa": [5.2, 5.2, 4.89], "longitudinal_sound_speed_km_per_s": 5.86, "transverse_sound_speed_km_per_s": 2.99, "mean_sound_speed_km_per_s": 3.35, "debye_temperature_K": 425, "minimum_lattice_thermal_conductivity_W_per_m_K": 1.2}, "structure": {"cell": {"a": 8.913, "c": 5.055}, "sites": [["Na", "3e", 0.2877, 0, 0], ["Ca", "3f", 0.6284, 0, 0.5], ["Al", "1b", 0, 0, 0.5], ["Al", "2d", "1/3", "2/3", -0.0004], ["F", "6g", 0.0852, 0.8913, 0.2992], ["F", "6g", 0.1428, 0.5542, 0.2076], ["F", "6g", 0.2248, 0.7492, 0.7919]], "relaxed_in": "r²SCAN", "starting_structure": "a measured one from the Crystallography Open Database"}, "ground_state": {"method": "r²SCAN", "program": "dft", "energy_above_hull_meV_per_atom": 0, "magnetic_order": "none"}, "run_times": {"this_property": ["r²SCAN relaxation in a fixed cell for the elastic constants, 5 runs (27 atoms, 72 k-points): from 17 s (3 steps) to 41 s (4 steps) on 16 vCPUs (AMD EPYC), summing to 2.7 min."]}}